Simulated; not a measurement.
{"formula": "TbSb3S6", "space_group": "P2_1/m", "property": "effective masses", "method": {"name": "r²SCAN+rVV10 without spin–orbit coupling or phonons, as the bare bands' conductivity masses, averaged over each edge's carriers at 300 K", "program": "Our DFT code and BoltzTraP2 26.3.1", "known_error": "We have no test with 4f electrons in the core, and in our tests against HSE06 with spin–orbit coupling, r²SCAN's mean masses were 8% off for the electrons of 12 semiconductors and 13% off for the holes of nine, which were mostly too light."}, "notes": ["A carrier's mass is the harmonic mean over directions.", "The distance to the next band is the least at one k-point, among the states within 0.1 eV of the edge.", "Spin–orbit coupling on its heavy atoms can change the masses markedly.", "Real 4f levels, which are left out, can lie within the gap, and then take the place of a band edge.", "Coordinates of k are in the reciprocal axes of the conventional cell.", "The remaining notes are on the crystal's structure and ground state.", "Tb is calculated as trivalent, with its 4f electrons held in the core, so their moment and levels are left out. Its PAW file is pslibrary's, regenerated with an added f projector that was set by agreement with VASP.", "Without spin–orbit coupling, a narrow gap in r²SCAN+rVV10 of a compound of Sb, Te, Hg or Tl can be too wide as well as too narrow.", "The ground state's values with spin–orbit coupling are our DFT code's without it, plus the changes that VASP finds in r²SCAN, since our DFT code can't add it with our PAW files that hold 4f electrons in the core."], "structure": {"cell": {"a": 11.213, "b": 3.815, "c": 11.554, "beta": 98.73}, "sites": [["Tb", "2e", 0.1845, 0.25, 0.0236], ["Sb", "2e", 0.3363, 0.25, 0.4096], ["Sb", "2e", 0.5787, 0.25, 0.1653], ["Sb", "2e", 0.9798, 0.25, 0.7051], ["S", "2e", 0.1179, 0.25, 0.4409], ["S", "2e", 0.2722, 0.25, 0.7926], ["S", "2e", 0.6257, 0.25, 0.4468], ["S", "2e", 0.6233, 0.25, 0.964], ["S", "2e", 0.7928, 0.25, 0.7909], ["S", "2e", 0.9575, 0.25, 0.1106]], "relaxed_in": "r²SCAN+rVV10", "starting_structure": "a calculated one from the Open Quantum Materials Database"}, "values": {"electron_mass_mₑ": 0.59, "electron_masses_by_direction_mₑ": {"along b": 0.34, "at 5° from c": 0.56, "at 5° from the normal to the bc plane": 2.7}, "electron_density_of_states_mass_mₑ": 1.1, "effective_density_of_conduction_states_at_300_K_per_cm3": 2.9e+19, "conduction_bottom_at": "near k = (0.19, 0, 0.13)", "distance_to_the_next_conduction_band_eV": 0.4, "hole_mass_mₑ": 1.1, "hole_masses_by_direction_mₑ": {"along b": 0.76, "at 13° from [10−1]": 1.2, "at 12° from [101]": 1.6}, "hole_density_of_states_mass_mₑ": 1.6, "effective_density_of_valence_states_at_300_K_per_cm3": 5.2e+19, "valence_top_at": "near k = (0.19, 0, 0.13)", "distance_to_the_next_valence_band_eV": 0.31}, "ground_state": {"method": "r²SCAN+rVV10", "program": "our DFT code", "energy_above_hull_meV_per_atom": 3, "magnetic_order_without_4f_moments": "none"}, "run_times": {"this_property": ["Our DFT code, r²SCAN+rVV10 single point with band energies, 6 runs (20 atoms, 20 k-points): from 11 s (bands at 35 k-points) to 70 s (bands at 320 k-points) on 16 vCPUs (Intel Xeon), summing to 3.4 min.", "Our DFT code, r²SCAN+rVV10 single point with band energies (20 atoms, 20 k-points, bands at 2 k-points): 26 s on 4 vCPUs (Intel Xeon).", "BoltzTraP2, band interpolation and Boltzmann transport (20 atoms, 5 bands, 605 irreducible k-points): 14 s on 4 vCPUs (AMD EPYC).", "Together these used 57 vCPU-minutes."]}}